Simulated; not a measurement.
{"formula": "MgS", "space_group": "R3m", "property": "Pockels effect", "method": {"name": "r²SCAN perturbation theory for χ⁽²⁾, the Raman tensors, the Born charges and the vibrations at Γ, in a clamped cell at 0 K and at low optical frequency", "program": "The DFT code, with our own scripts for combining those by Veithen, Gonze and Ghosez's formula", "known_error": "In our tests on ten bulk crystals with gaps over 1.5 eV in r²SCAN, a main entry was typically 16% from the measured one and 0.6 to 1.3 times it, but three or four times off against films of AlN and GaN, and other entries were rougher."}, "notes": ["r is in Voigt's notation, with x along a and z along c. Symmetry gives the entries that aren't listed, and all change sign in the inverted crystal.", "Each largest value is over all polarisations of the light and directions of the field. The field's sense, which isn't given, is the one that makes r positive, and its parts' signs follow that.", "A field E changes the refractive index n by −n³rE/2.", "The remaining notes are on the crystal's structure and ground state.", "The gap in r²SCAN is typically 20 to 30% too narrow, by our tests."], "structure": {"cell": {"a": 4.019, "c": 29.198}, "sites": [["Mg", "3a", 0, 0, 0], ["Mg", "3a", 0, 0, 0.2217], ["Mg", "3a", 0, 0, 0.4442], ["S", "3a", 0, 0, 0.084], ["S", "3a", 0, 0, 0.306], ["S", "3a", 0, 0, 0.5282]], "relaxed_in": "r²SCAN", "starting_structure": "a calculated one from the Alexandria database"}, "values": {"largest_r_pm_per_V": 1.13, "largest_n3r_pm_per_V": 8.36, "largest_n3r_over_the_permittivity_along_the_field_pm_per_V": 1.28, "of_the_largest_r": {"light_polarised": "along c", "field": "along c", "electrons_part_pm_per_V": -0.07, "ions_part_pm_per_V": 1.2, "clamped_permittivity_along_the_field": 6.53, "vibrations_that_give_most": [{"frequency_cm-1": 327, "part_pm_per_V": 1.18, "kinetic_energy": "57% on Mg and 43% on S"}]}, "r_pm_per_V": {"r33": 1.13, "r13": -0.28, "r51": -0.22, "r22": 0.08}, "electrons_parts_pm_per_V": {"r33": -0.07, "r13": 0.19, "r51": 0.19, "r22": -0.12}, "ions_parts_pm_per_V": {"r33": 1.2, "r13": -0.47, "r51": -0.41, "r22": 0.2}, "refractive_indices_for_light_polarised": {"across c": 1.934, "along c": 1.948}}, "measured": ["Measured on MgS (Fm-3m): refractive index 2.268 (at 589 nm, 298 K).", "Measured on MgS (B1, Fm-3m): refractive index 2.271 (at 589 nm)."], "ground_state": {"method": "r²SCAN", "program": "dft", "energy_above_hull_meV_per_atom": 26, "magnetic_order": "none"}, "notes_on_the_results": {"notes": ["The electrons' response keeps r²SCAN's own gap, which is about 4.1 eV on its k-mesh, though a mesh can miss the band edges. The cell is clamped, as above its acoustic resonances, so the part that a piezoelectric strain adds is left out.", "The product n³r is largest for about the same light and field as r.", "The ratio of n³r to the clamped permittivity along the field is largest for about the same light and field as r.", "The remaining notes are on the crystal's structure and ground state.", "The crystal lies 26 meV per atom above another structure of this formula, a measured one (COD 9008672) in space group Fm-3m."]}, "run_times": {"this_property": ["r²SCAN DFPT Raman tensors and χ⁽²⁾ with their ground state (6 atoms, 4×4×4 k-mesh, 7×7×7 k-mesh for the density and further k-points of its own for the field's response): 28 s on 16 vCPUs (Intel Xeon).", "r²SCAN DFPT Γ-point phonons, permittivity and Born charges with their ground state (6 atoms, 100 k-points, further k-points of its own for the field's response): 11 s on 16 vCPUs (AMD EPYC).", "Together these used 10 vCPU-minutes."]}}